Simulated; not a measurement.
{"formula": "Rb4SnS4", "space_group": "P-43n", "property": "spin–orbit splittings at the band edges", "method": {"name": "r²SCAN with spin–orbit coupling", "program": "dft", "known_error": "In our tests on 11 semiconductors with no atom heavier than tellurium, r²SCAN's split-off energies were typically 5% under the measured ones (in Carrier and Wei, arXiv:cond-mat/0403409), while its gaps are usually too narrow, and its spin splittings have had only one test against measurement (Sakano et al., arXiv:1205.3005)."}, "notes": ["The bands, and so the gap, were made self-consistent with spin–orbit coupling, with no atom moved.", "The remaining notes are on the crystal's structure and ground state.", "The gap in r²SCAN+rVV10 is typically 20 to 30% too narrow, by our tests."], "caution": "The crystal's structure or ground state is in some doubt; see the notes after the results.", "values": {"r²SCAN_gap_without_the_coupling_eV": 3.06, "r²SCAN_gap_with_the_coupling_eV": 3.05, "valence_top_at": "Γ", "conduction_bottom_at": "Γ", "valence_spin_splitting_meV": 0, "conduction_spin_splitting_meV": 0, "conduction_spin_splitting_coefficient_α_eV_Å": "under 0.05"}, "structure": {"cell": {"a": 13.425}, "sites": [["Rb", "8e", 0.1534, 0.1534, 0.1534], ["Rb", "24i", 0.085, 0.3475, 0.8629], ["Sn", "2a", 0, 0, 0], ["Sn", "6c", 0.25, 0.5, 0], ["S", "8e", 0.3971, 0.3971, 0.3971], ["S", "24i", 0.0994, 0.3474, 0.612]], "relaxed_in": "r²SCAN+rVV10", "starting_structure": "a measured one from the Crystallography Open Database"}, "ground_state": {"method": "r²SCAN+rVV10", "program": "dft", "energy_above_hull_meV_per_atom": 0, "magnetic_order": "none"}, "notes_on_the_results": {"notes": ["Without the coupling, the valence edge at Γ is a threefold level. With it, the second pair of levels there lies under 1 meV lower than the first, and the third 2.1 meV lower. The closest fit to one threefold level has a split-off energy of 2.1 meV. That doesn't count as a value, since without the coupling another level lies only 36 meV beyond it, and may be among those pairs.", "Without the coupling, the conduction edge isn't a threefold level that lies clear of the other bands, so it gets no split-off energy.", "Spins at the valence edge: the band's two branches lie within 1 meV of each other. At Γ the level is fourfold, or nearly, so no one linear coefficient describes it.", "Spins at the conduction edge: the band's two branches lie within 1 meV of each other. Near Γ they have no splitting that is linear in k, or one with a coefficient under 0.05 eV Å.", "The remaining notes are on the crystal's structure and ground state.", "Learned potentials relaxed some other structures of this formula and put them higher, and DFT didn't calculate them, so one may still be lower."]}, "run_times": {"this_property": ["r²SCAN single point (72 atoms, 4 k-points): 52 s on 4 vCPUs (Intel Xeon).", "r²SCAN single point (72 atoms, 3×3×3 k-mesh): 16 s on 16 vCPUs (AMD EPYC).", "r²SCAN single point with band energies, 3 runs (72 atoms, 4 k-points): from 35 s (bands at 3 k-points) to 1.8 min (bands at 20 k-points) on 16 vCPUs, summing to 3.1 min.", "r²SCAN+SOC single point with band energies (72 atoms, 4 k-points, with a search for the band edges over many further k-points): 9.5 min on 16 vCPUs (AMD EPYC).", "Together these used 3.5 vCPU-hours."]}}